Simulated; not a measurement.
{"formula": "V2O3F", "space_group": "Cmcm", "property": "Bader charges", "method": {"name": "r²SCAN+U (U = 1 eV on V), with Bader's analysis of the density", "program": "our DFT code", "known_error": "In our tests on over 100 crystals, our DFT code's and VASP's mean charges of an element differed by 0.01 e in the median, and by about 0.3 e at most, in perchlorates, where our DFT code's match a calculation with all the electrons."}, "notes": ["Sites are numbered by element in the order of the structure's list, and are given only where an element's atoms differ by 0.05 e or more.", "A Bader charge is not an oxidation state: in a salt it's usually smaller, and in an alloy it also counts how the atoms share the space.", "Our own script averages the atoms' charges, and gives any maximum of the density on a bond between two like atoms of a non-metal or metalloid to those atoms.", "The remaining notes are on the crystal's structure and ground state.", "In our tests on oxides, the gap in r²SCAN with a U missed measured ones by 0.5 eV on average, and was about as often too wide as too narrow.", "r²SCAN+U can choose the wrong magnetic order, or give one to a crystal that really has none."], "structure": {"cell": {"a": 6.283, "b": 6.788, "c": 11.882}, "sites": [["V", "4a", 0, 0, 0], ["V", "4c", 0, 0.0049, 0.25], ["V", "8f", 0, 0.4526, 0.1249], ["O", "8e", 0.3062, 0, 0], ["O", "8f", 0, 0.196, 0.1257], ["O", "8g", 0.1939, 0.4972, 0.25], ["F", "8f", 0, 0.1978, 0.624]], "relaxed_in": "r²SCAN+U (U = 1 eV on V)", "starting_structure": "a calculated one from the Materials Project"}, "values": {"mean_charges_e": {"V": 2.12, "O": -1.15, "F": -0.77}, "charges_of_unlike_sites_e": {"V1": 2.05, "V2": 2.05, "V3": 2.18}, "mean_basin_volumes_Å3": {"V": 7.5, "O": 12.2, "F": 11.7}}, "ground_state": {"method": "r²SCAN+U", "program": "our DFT code", "energy_above_hull_meV_per_atom": 3, "magnetic_order": "ferromagnetic"}, "run_times": {"this_property": ["Our DFT code, r²SCAN+U single point with Bader charges (24 atoms, 144 k-points, spin-polarised): 38 s on 16 vCPUs (AMD EPYC)."]}}